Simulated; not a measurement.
{"formula": "Mn5B6", "space_group": "Cmmm", "property": "magnetic moments under pressure", "method": {"name": "r²SCAN, from cells of slightly less and more volume with the shape and atoms relaxed, at 0 K", "program": "dft", "known_error": "In our tests of r²SCAN on three strongly magnetic metals, the net moment's fall with pressure was within 12% of the measured one in two of them, but three times too small in YFe₂, and in 29 crystals whose d ln m/d ln V was 1 or more, another meta-GGA found no magnetic order in half, and typically differed by a factor of two in the rest."}, "notes": ["r²SCAN can give V, Cr or Mn moments that are too large, or that the real metal lacks, and may then make it far too soft. In one test, on ten metals in which a third or more of the atoms were of those elements and had at least 1 μB, three bulk moduli were 24 to 43% below the measured ones, and the rest within 18%.", "The remaining notes are on the crystal's structure and ground state.", "r²SCAN can give a metal moments that are too large, or that the real one lacks, and can choose the wrong order."], "values": {"log_moment_slope_with_log_volume": 1.24, "hydrostatic_bulk_modulus_GPa": 237}, "structure": {"cell": {"a": 2.944, "b": 20.538, "c": 2.99}, "sites": [["Mn", "2a", 0, 0, 0], ["Mn", "4i", 0, 0.3827, 0], ["Mn", "4j", 0, 0.1957, 0.5], ["B", "4i", 0, 0.2751, 0], ["B", "4j", 0, 0.0889, 0.5], ["B", "4j", 0, 0.4582, 0.5]], "relaxed_in": "r²SCAN", "starting_structure": "a calculated one, made by putting other elements into a structure from the Materials Project or the Crystallography Open Database and relaxing it with the learned potential PET-OMat"}, "ground_state": {"method": "r²SCAN", "program": "dft", "energy_above_hull_meV_per_atom": 17, "magnetic_order": "ferromagnetic"}, "notes_on_the_results": {"notes": ["With 2% less and more volume (steps of 0.02 in ln V), and the shape and atoms relaxed, in the same magnetic order, the pressure changes by +5.03 and −4.45 GPa, which is a bulk modulus of 237 GPa. Each 1% of volume changes a by 0.26%, b by 0.32% and c by 0.43%.", "The integral of the spin density's size, which is 1.20 μB per atom, changes by −2.36% when squeezed and by +2.59% when stretched, so d ln m/d ln V is 1.24. The net moment changes by −0.207 and +0.238 μB per formula unit."]}, "run_times": {"this_property": ["r²SCAN relaxation in a fixed cell, 6 runs (11 atoms, 1,040 k-points, spin-polarised): from 16 s (1 step) to 33 s (3 steps) on 16 vCPUs (AMD EPYC), summing to 2.5 min."]}}